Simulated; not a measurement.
{"formula": "YAg", "space_group": "Pm-3m", "property": "relaxed structure and ground state", "method": {"name": "vdW-DF3-opt2", "program": "VASP 6.6.1", "in_general": "The crystal is relaxed with density functional theory in VASP, a plane-wave PAW code, using vdW-DF3-opt2, a nonlocal van der Waals functional, with spin. DFT starts from a learned potential's guess (PET-MAD or PET-OMat) where that lies near the starting structure, and from the starting structure too where the guess goes far. A few collinear magnetic orders are tried wherever a moment survives, and the relaxation keeps the starting symmetry unless such an order lowers it. All this is at 0 K, for perfectly ordered crystals, without zero-point energy, spin–orbit coupling or a Hubbard U. VASP gives the energies, forces and stresses, and our own optimiser moves the atoms and the cell, with the stress corrected for the finite cutoff."}, "structure": {"cell": {"a": 3.604}, "sites": [["Y", "1a", 0, 0, 0], ["Ag", "1b", 0.5, 0.5, 0.5]], "relaxed_in": "vdW-DF3-opt2", "starting_structure": "a measured one from the Crystallography Open Database", "before_relaxation": {"space_group": "Pm-3m", "cell": {"a": 3.61}, "sites": [["Y", "1a", 0, 0, 0], ["Ag", "1b", 0.5, 0.5, 0.5]]}}, "values": {"volume_Å3_per_atom": 23.4, "density_g_per_cm3": 6.98, "formation_energy_eV_per_atom": -0.377, "band_gap_eV": 0.0, "magnetic_order": "none"}, "measured": ["Measured at an unlisted temperature: a = 3.610 Å (IMD special report series 10, 303, 1964; COD 1509564). The relaxed volume is 0.5% smaller."], "notes_on_the_results": {"notes": ["Relaxed YAg: space group Pm-3m, 2 atoms in the primitive cell, 23.40 Å³ per atom, 6.98 g/cm³", "Neighbours: Y has 8 Ag at 3.12 Å and 6 Y at 3.60 Å. Ag has 8 Y at 3.12 Å and 6 Ag at 3.60 Å.", "Formation energy: −0.377 eV per atom, from hcp Y (space group P6_3/mmc) and fcc Ag (space group Fm-3m).", "Magnetism: no moments. No lower state came from starting with parallel or opposed spins.", "Band gap (vdW-DF3-opt2): none, so it is a metal. The density of states at the Fermi level, averaged over about 0.1 eV, is 0.59 per eV per atom."]}, "run_times": {"this_calculation": ["VASP, vdW-DF3-opt2 single point, 6 runs (light settings): from 15 s (2 atoms, 864 k-points) to 50 s (4 atoms, 432 k-points, spin-polarised) on 16 vCPUs, summing to 3.3 min.", "The learned potential PET-OMat, finite-difference Hessian to precondition DFT's relaxation, 2 runs (2 atoms): 7 to 8 s each on 4 vCPUs (AMD EPYC).", "VASP, vdW-DF3-opt2 relaxation, 2 runs (2 atoms, 3 steps): 54 s (11×11×11 k-mesh) and 57 s (2,916 k-points) on 16 vCPUs.", "VASP, vdW-DF3-opt2 single point with band energies (2 atoms, 11×11×11 k-mesh, bands at 118 k-points): 34 s on 16 vCPUs (AMD EPYC).", "Together these used 92 vCPU-minutes."]}}